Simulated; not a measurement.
{"formula": "CoGeTe", "space_group": "Pbca", "property": "point defect", "of": {"defect": "Ge vacancy"}, "method": {"name": "DD-RSH-CAM supercell at one k-point, with the atoms held where r²SCAN left them after a search in PBEsol, and corrected for its size", "program": "VASP 6.6.1, with our DFT code for the band gap and the permittivities, and pydefect 0.10.1 for the correction"}, "notes": ["Charges from +2 to −4 were calculated, in a supercell of 96 atoms whose images lie 12.4 Å apart. There, at one mean-value k-point, away from Γ, VASP relaxed 18 defect structures with PBEsol, and then, with r²SCAN, the best at each charge that the defect held. A relaxation stops, often at its first step in the second functional, once it is predicted to gain under 4 meV more in the first or 8 meV in the second, and that gain is counted. One that runs out of steps may have up to 50 meV left. The size correction (after Kumagai and Oba) uses a static permittivity of 31 to 33 by axis, from our DFT code's perturbation theory with r²SCAN. That functional gives this crystal a direct gap of only 0.34 eV, so the permittivity is a rough one, from a coarse k-mesh that avoids the points of high symmetry.", "VASP then ran DD-RSH-CAM on three of the defect's structures and on the perfect cell, with the atoms held. Those are the states that were stable in r²SCAN or might become so, and the hybrid hasn't tested any other charge. The valence-band top is the perfect cell's highest level, moved by r²SCAN's step from its k-point to the true top, and the gap of 0.8 eV is DD-RSH-CAM's by our DFT code. These values leave out spin–orbit coupling, which hardly changes the ground state's gap. DD-RSH-CAM's share of exact exchange falls from 100% at short range to 4% at long range, which is the inverse of the crystal's electronic permittivity, and is half way between at 0.4 Å. Where a band edge is made of d levels whose shell isn't full, DD-RSH-CAM's gap can be far too wide: by 1 to 3 eV in the monoxides from MnO to NiO (Liu et al., 2020, J. Phys.: Condens. Matter 32, 015502). In our tests it is 0.7 eV too wide in TiO₂, whose shell is empty, and in LiCoO₂, whose cobalt has no moment, it is 6.5 eV where HSE06 gives 4.2."], "caution": "Some of these results are doubtful; see the notes after them.", "structure": {"cell": {"a": 6.168, "b": 6.208, "c": 11.128}, "sites": [["Co", "8c", 0, 0.1105, 0.1108], ["Ge", "8c", 0.1631, 0.2256, 0.9315], ["Te", "8c", 0.1184, 0.0093, 0.6755]], "relaxed_in": "r²SCAN", "starting_structure": "a calculated one from the Materials Project"}, "values": {"stable_charges": null, "transition_levels": null}, "ground_state": {"method": "r²SCAN", "program": "our DFT code", "energy_above_hull_meV_per_atom": 18, "magnetic_order": "none"}, "notes_on_the_results": {"notes": ["Those differ slightly, which adds to the error of any difference between the runs, and can by itself fail a check.", "Its levels in DD-RSH-CAM aren't settled, since not every run finished soundly.", "Counting from the valence-band top, the study from r²SCAN's energies, in HSE06's gap of 0.8 eV, has (0/−1) not settled.", "These further numbers aren't settled. DD-RSH-CAM has only a state at a charge of 0, and so no level.", "The remaining notes are on the crystal's structure and ground state.", "The ground state's band edges weren't searched for again with spin–orbit coupling, so its gap with that may be too wide.", "In r²SCAN, a gap as narrow as this crystal's is often half the real one, or less."], "on_the_method": {"known_error": "This sort of defect wasn't checked systematically, but donors' levels deeper than 0.1 eV were 0.4 eV from measured ones on average, and anion vacancies' 0.2 eV."}}, "run_times": {"this_property": ["Our DFT code, r²SCAN DFPT permittivity and Born charges with their ground state (24 atoms, 90 k-points, 324-point k-mesh for the density and further k-points of its own for the field's response): 3.8 min on 16 vCPUs (AMD EPYC).", "Our DFT code, RPA@r²SCAN dielectric matrix at one q-point with its ground state (24 atoms, 2 k-points, 1,778 empty bands, 150 eV screening cutoff): 97 s on 16 vCPUs (AMD EPYC).", "Our DFT code, DD-RSH-CAM single point, 2 runs (24 atoms, 54 k-points): 5.6 to 6.1 min each on 32 vCPUs (AMD EPYC).", "Our DFT code, DD-RSH-CAM's screened stand-in single point with band energies, 2 runs (24 atoms, 54 k-points): 7.7 min (bands at 4 k-points) and 11 min (bands at 5 k-points) on 32 vCPUs.", "Our DFT code, r²SCAN single point (24 atoms, 24 k-points): 14 s on 4 vCPUs (AMD EPYC).", "Our DFT code, HSE06 single point with band energies, 3 runs (24 atoms, 54 k-points): from 6.4 min (bands at 4 k-points) to 9.2 min (bands at 10 k-points) on 32 vCPUs (AMD EPYC), summing to 24 min.", "Our DFT code, HSE06 single point (24 atoms, 54 k-points): 3.9 min on 32 vCPUs (AMD EPYC).", "Our DFT code, r²SCAN single point with band energies (24 atoms, 75 k-points, bands at 4 k-points): 10 s on 16 vCPUs (AMD EPYC).", "Our DFT code, r²SCAN DFPT permittivity and Born charges with their ground state (24 atoms, 18 k-points): 14 min on 16 vCPUs (AMD EPYC).", "Our DFT code, r²SCAN DFPT Γ-point phonons with their ground state (24 atoms, 18 k-points): 1.7 h on 16 vCPUs (AMD EPYC).", "pydefect, finite-size charge corrections, 23 runs: 2 to 4 s each on 4 vCPUs, summing to 59 s.", "Its runs, timed or not, include those on the perfect crystal, and the semilocal search for the defect's structures."]}}